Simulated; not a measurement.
{"formula": "SrCa4Au5", "space_group": "P4/mmm", "property": "optical response and colour of a metal", "method": {"name": "r²SCAN", "program": "dft", "known_error": "In our tests on 21 metals, its reflectance near 633 nm missed the measured one by 4 percentage points in the median, but by 19 to 28 in copper, TiN and AuAl₂, and in an earlier test by 38 in VN."}, "notes": ["The spectrum is that of independent particles, without local fields or spin–orbit coupling. The free electrons' damping isn't calculated, but taken as 0.1 eV. The transitions between bands are smeared by 0.1 eV, and their lifetimes, which would smooth peaks and dips, are left out.", "A reflectance is a flat surface's at normal incidence, and the colour is that of its mirror reflection in daylight. They and ε are means over polarisations. The film is free-standing and has that mean ε, and the sunlight is AM1.5G. The sphere is far smaller than the wavelength, and a value for a range is a mean over photon energy. The dip is the lowest clear local minimum from 390 to 750 nm, and its place is only rough.", "r²SCAN puts the filled d bands of Au too high, so any transitions from them begin too low, in a true metal by some tenths of an eV.", "The lowest plasmon is taken as the first energy at which ε₁ rises through zero with an ε₂ under 2, or under 5 if that zero is sharp. The strongest peak of energy loss can lie far higher. Over 8 eV ε₁ often grazes zero, so the plasmon can be many eV wide, and another zero could have counted. Its energy hasn't been tested against measurement."], "structure": {"cell": {"a": 3.659, "c": 18.087}, "sites": [["Sr", "1a", 0, 0, 0], ["Ca", "2g", 0, 0, 0.2065], ["Ca", "2g", 0, 0, 0.4021], ["Au", "1d", 0.5, 0.5, 0.5], ["Au", "2h", 0.5, 0.5, 0.1125], ["Au", "2h", 0.5, 0.5, 0.3037]], "relaxed_in": "r²SCAN", "starting_structure": "a calculated one from the Alexandria database"}, "values": {"unscreened_plasma_energy_of_free_electrons_eV": 6.1, "least_unscreened_plasma_energy_over_polarisations_eV": 5.9, "polarisation_of_plasmon_and_onset": "none, as they are those of the mean ε", "lowest_plasmon_eV": 10.79, "interband_onset_eV": null, "reflectance_percent": {"450 nm": 41, "550 nm": 34, "633 nm": 59, "650 nm": 63}, "permittivity_at_633_nm": {"ε1": -4.2, "ε2": 4.0}, "dip_in_reflectance": {"wavelength_nm": 520, "reflectance_percent": 32}, "interband_ε2": {"0.5 eV": 11, "0.75 eV": 5.1, "1 eV": 3.6, "1.25 eV": 3.5, "1.5 eV": 3.3, "2 eV": 3.6, "3 eV": 7.5, "5 eV": 5.4}, "plasmonic_quality_−ε1/ε2_at_633_nm": 1.1, "colour_CIELAB": {"L*": 69, "a*": 20, "b*": -2, "C*": 20}, "sunlight_absorbed_by_an_opaque_piece_percent": 32, "daylight_through_a_10_nm_film_percent": 60, "width_of_hyperbolic_range_eV": 0.0, "absorption_of_a_small_sphere_in_water_um2_per_um3": {"400 to 700 nm": 37, "700 to 1350 nm": 5.9}, "mean_interband_ε2_from_800_to_2500_nm": 4.6}, "ground_state": {"method": "r²SCAN", "program": "dft", "energy_above_hull_meV_per_atom": 46, "magnetic_order": "none"}, "notes_on_the_results": {"notes": ["The free electrons' plasma energy is 6.10 eV (6.2 across c and 5.9 along c). The mean ε₁ first rises through zero at 2.33 eV, but with an ε₂ of 5.3 that is too damped to count as a plasmon. The lowest zero that is sharp, or has little loss, is the plasmon at 10.79 eV.", "Up to 8 eV, the mean ε₂ of the transitions between bands has local peaks of 9.0 at 2.8 eV, 5.7 at 5.1 eV and 4.8 at 7.4 eV. It is already over 1 at 0.3 eV, the lowest energy that is looked at, so no onset is given. A clear window, in which it stays under 1 just above the plasmon, is looked for only where the plasmon lies under 5 eV.", "At 633 nm, depending on the polarisation, it reflects 61% across c and 55% along c, a contrast of 6 points.", "Between 0.5 and 5 eV, a small sphere of it in water absorbs with its most prominent peak at 3.35 eV, where its cross-section for each volume is 79 μm² per μm³ and ε is −2.8 + 3.0i for the polarisation that absorbs most. The sphere's plasmon needs ε₁ near −3.5 and a small ε₂.", "From 3.58 eV to 3.76 eV, ε₁ is negative for one polarisation and positive for another, and that is the widest of several such stretches. But to count as hyperbolic it has to be larger in size than ε₂ in both, and no such range is 0.05 eV wide. Within that stretch it comes nearest at 3.64 eV, where ε is −0.69 + 4.0i across c and 0.30 + 4.0i along c."]}, "run_times": {"this_property": ["r²SCAN single point with independent-particle optics (10 atoms, 288 k-points, 169 bands, k·p interpolation between the k-points): 2.6 min on 4 vCPUs (AMD EPYC)."]}}